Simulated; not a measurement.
{"formula": "Sn2(PO4)Cl", "space_group": "Ama2", "property": "Seebeck coefficient against doping and temperature", "of": {"carriers": "holes"}, "method": {"name": "Boltzmann equation at a constant relaxation time, on r²SCAN's bands with spin–orbit coupling", "program": "The DFT code and BoltzTraP2 26.3.1", "known_error": "In our only tests with gaps over 1 eV in r²SCAN, on three oxides and TiCoSb, whose gaps reach 2.2 eV, it fell short of all 14 measured coefficients, typically by a third. Our checks add no k-points between the lines that a note describes, so a value can occasionally be off by several times what they show, above all where many bands cross near an edge, as in a supercell."}, "notes": ["Each mass is that of one parabolic band with as many holes and the same conductivity or Seebeck coefficient.", "The values without an axis are for grains of all orientations side by side.", "While one sign of carrier conducts, the coefficient depends on how the relaxation time changes with energy, and not on its length. The second set of values has scattering in proportion to the density of states, which in doped crystals missed measurements by more, nearly always falling short, and sometimes had the wrong sign.", "Doping only moves the Fermi level in the static crystal's bands, which is crude at 10²¹ per cm³. Phonon drag and polarons are left out, and whether the crystal can be so doped or so heated isn't calculated.", "The remaining notes are on the crystal's structure and ground state.", "The gap in r²SCAN is typically 20 to 30% too narrow, by our tests."], "values": {"net_doping_per_cm3": [1e+18, 1e+19, 1e+20, 1e+21], "seebeck_coefficient_microvolt_per_K": {"300 K": [470, 277, 133, 54], "600 K": [611, 415, 237, 98], "900 K": [687, 489, 298, 131]}, "seebeck_coefficient_with_scattering_by_density_of_states_microvolt_per_K": {"300 K": [406, 212, 45, 33], "600 K": [503, 307, 126, 46], "900 K": [576, 379, 191, 64]}, "seebeck_coefficient_by_axis_microvolt_per_K": {"a": {"300 K": [460, 266, 107, 37], "600 K": [570, 374, 193, 86], "900 K": [650, 453, 264, 128]}, "b": {"300 K": [474, 282, 142, 57], "600 K": [624, 428, 248, 103], "900 K": [697, 500, 307, 135]}, "c": {"300 K": [468, 276, 133, 52], "600 K": [611, 415, 236, 93], "900 K": [683, 486, 294, 123]}}, "conductivity_over_relaxation_time_1e18_per_ohm_m_s": {"300 K": [0.038, 0.38, 3.6, 26], "600 K": [0.033, 0.33, 3.1, 25], "900 K": [0.028, 0.28, 2.7, 23]}, "conductivity_over_relaxation_time_by_axis_1e18_per_ohm_m_s": {"a": {"300 K": [0.023, 0.23, 2.0, 7.1], "600 K": [0.016, 0.16, 1.4, 7.2], "900 K": [0.011, 0.11, 1.0, 7.0]}, "b": {"300 K": [0.058, 0.58, 5.6, 49], "600 K": [0.054, 0.54, 5.3, 46], "900 K": [0.049, 0.49, 4.8, 43]}, "c": {"300 K": [0.033, 0.33, 3.1, 23], "600 K": [0.029, 0.28, 2.7, 22], "900 K": [0.024, 0.24, 2.4, 19]}}, "fermi_level_below_the_valence_band_top_eV": {"300 K": [-0.07, -0.01, 0.08, 0.25], "600 K": [-0.22, -0.1, 0.04, 0.23], "900 K": [-0.4, -0.22, -0.03, 0.21]}, "conductivity_mass_in_electron_masses": {"300 K": [0.73, 0.74, 0.79, 1.1], "600 K": [0.86, 0.86, 0.9, 1.1], "900 K": [1.0, 1.0, 1.0, 1.2]}, "seebeck_mass_in_electron_masses": {"300 K": [0.83, 0.85, 1.1, 1.8], "600 K": [1.2, 1.3, 1.4, 1.8], "900 K": [1.5, 1.5, 1.6, 1.7]}, "highest_power_factor_over_relaxation_time_1e10_W_per_m_K2_s": {"300 K": 9.7, "600 K": 26, "900 K": 41}, "doping_at_that_power_factor_per_cm3": {"300 K": 4e+20, "600 K": 6e+20, "900 K": 7e+20}, "seebeck_coefficient_at_that_power_factor_microvolt_per_K": {"300 K": 88, "600 K": 131, "900 K": 154}, "with_a_coefficient_of_at_least_100_microvolt_per_K": {"highest_power_factor_over_relaxation_time_1e10_W_per_m_K2_s": {"300 K": 9.3}, "doping_at_that_power_factor_per_cm3": {"300 K": 3e+20}, "seebeck_coefficient_at_that_power_factor_microvolt_per_K": {"300 K": 100}}, "gap_of_these_bands_eV": 2.95}, "structure": {"cell": {"a": 13.34, "b": 8.904, "c": 4.81}, "sites": [["Sn", "8c", 0.111, 0.1964, 0], ["P", "4b", 0.25, 0.3658, 0.4838], ["O", "4b", 0.25, 0.0404, 0.977], ["O", "4b", 0.25, 0.3133, 0.1748], ["O", "8c", 0.1546, 0.3076, 0.6228], ["Cl", "4a", 0, 0, 0.5882]], "relaxed_in": "r²SCAN", "starting_structure": "a calculated one from the Materials Project"}, "ground_state": {"method": "r²SCAN", "program": "dft", "energy_above_hull_meV_per_atom": 0, "magnetic_order": "none"}, "notes_on_the_results": {"notes": ["The bands have a gap of 2.95 eV, against a gap of 2.99 eV without spin–orbit coupling.", "The sums count the calculated bands' states within 1.2 eV of the band edges, with BoltzTraP2's limit on the Fermi function's argument (fd._FD_XMAX) set to 60. For the second set, our script finds the mean squared velocity at each energy in bins of 0.005 meV, on up to eight randomly shifted k-meshes.", "BoltzTraP2 interpolated the bands from 392 k-points that symmetry leaves distinct, and misses further points near the edges by about 1 meV. The crystal's lattice planes lie up to 13.3 Å apart, so each k-point near a band edge was put on a line of 12 across the zone, at right angles to those planes. As a check, the sums were repeated with lines of half as many, and with a Fourier series that is smoother from one line to the next, each time with other random shifts. That changes the given tables of Seebeck coefficients and conductivities by 4% or less, with a coefficient's size taken as at least 86 μV/K and at most 500.", "The highest power factor is sought among the dopings of 10¹⁷ to 10²¹ per cm³ that give the coefficient the carriers' own sign, and leave the Fermi level within 0.5 eV of the gap. At 300 K its coefficient is under 100 μV/K in size, so the carriers' own conduction of heat would leave a poor thermoelectric."]}, "run_times": {"this_property": ["r²SCAN+SOC single point with band energies, 3 runs (16 atoms, 30 k-points): from 12 s (bands at 22 k-points) to 74 s (bands at 131 k-points) on 16 vCPUs, summing to 1.8 min.", "r²SCAN+SOC single point with band energies (16 atoms, 30 k-points, bands at 231 k-points): 3.5 min on 16 vCPUs (Intel Xeon).", "BoltzTraP2, band interpolation and Boltzmann transport, 3 runs (16 atoms, 18 bands): from 30 s (245 irreducible k-points) to 38 s (392 irreducible k-points) on 4 vCPUs (AMD EPYC), summing to 1.7 min.", "Together these used 93 vCPU-minutes."]}}